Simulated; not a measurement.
{"formula": "Sm2Ru5Ga9", "space_group": "I4/mmm", "property": "orbital make-up of the electronic states", "method": {"name": "r²SCAN, with Löwdin's projections of the states", "program": "our DFT code", "known_error": "In our tests on 61 crystals, our DFT code and VASP agreed within 0.05 eV on a centre and 1 point on a share nine times in ten, but another choice of orbitals often changes a share by 10 to 60% of itself, and typically moves a centre by 0.1 eV, or by 0.3 for an early metal's d and 0.7 for a metal's p."}, "notes": ["Our DFT code projects the states on free atoms' orbitals, made orthogonal by Löwdin's method, and our own script averages over energy, so counts and shares are approximate.", "A shell's centre is the mean energy of the middle 80% of its filled states, over all its element's atoms, and its marks are the means around their 10% and 90% points. Its count includes its share of the bonds, so a formally empty shell has one too.", "Energies are from the Fermi level, and states are counted down to −12 eV, or −17 for Sm 5d, Ga 4s and Ga 4p. A shell may have gaps between its marks, so its centre is a mean and needn't be a level. Weight in a distant band can pull a mark far out, and the centre too.", "Densities of states are of both spins, and are converged to about 5%, except beside narrow peaks and in dips. Those at the Fermi level are averaged over about 0.1 eV, so beside a steep edge they take in its tail.", "The rest of the states lies in shells that aren't named, such as most elements' outer s, or in no orbital, as between the atoms. Most metals' empty p shells aren't projected on, so their neighbours' counts and shares take in part of that weight.", "The d shell of Sm is wide enough to take in part of the neighbours' states, so its weight in the filled states and at the Fermi level can be too high.", "The remaining notes are on the crystal's structure and ground state.", "Sm is calculated as trivalent, with its 4f electrons held in the core, so their moment and levels are left out. Its PAW file is pslibrary's, regenerated with an added f projector that was set by agreement with VASP."], "structure": {"cell": {"a": 6.156, "c": 13.508}, "sites": [["Sm", "4c", 0, 0.5, 0], ["Ru", "2a", 0, 0, 0], ["Ru", "4d", 0, 0.5, 0.25], ["Ru", "4e", 0, 0, 0.3212], ["Ga", "2b", 0, 0, 0.5], ["Ga", "16m", 0.2085, 0.2085, 0.1507]], "relaxed_in": "r²SCAN", "starting_structure": "a measured one from the Crystallography Open Database"}, "values": {"filled_shells": {"Sm 5d": {"electrons_per_atom": 2.4, "centre_eV": -3.04, "lower_mark_eV": -7.3, "upper_mark_eV": -0.7}, "Ru 4d": {"electrons_per_atom": 7.4, "centre_eV": -2.48, "lower_mark_eV": -4.9, "upper_mark_eV": -1.0}, "Ga 4s": {"electrons_per_atom": 1.0, "centre_eV": -7.31, "lower_mark_eV": -9.9, "upper_mark_eV": -3.6}, "Ga 4p": {"electrons_per_atom": 2.0, "centre_eV": -3.82, "lower_mark_eV": -8.1, "upper_mark_eV": -1.2}}, "states_at_the_fermi_level_per_eV_per_atom": 0.2, "mean_states_per_eV_per_atom_in_ranges_from_the_fermi_level": {"−1.5 to 0 eV": 0.5, "−0.3 to 0 eV": 0.16, "0 to 0.3 eV": 0.44, "0 to 1.5 eV": 0.45}, "shares_at_the_fermi_level_percent": {"Ru 4d": 59, "Ga 4p": 23, "Sm 5d": 10, "Ga 4s": 2, "the rest": 4}, "states_at_the_fermi_level_per_eV_per_atom_of_its_element": {"Sm 5d": 0.17, "Ru 4d": 0.37, "Ga 4s": 0.008, "Ga 4p": 0.082}}, "ground_state": {"method": "r²SCAN", "program": "our DFT code", "energy_above_hull_meV_per_atom": 0, "magnetic_order_without_4f_moments": "none"}, "notes_on_the_results": {"notes": ["Within 1.5 eV of the Fermi level the density of states, per eV and atom and averaged over about 0.1 eV, is highest (1.00) at the lower end of that range. Within 1.5 eV of the Fermi level it is lowest (0.15) at −0.15 eV."]}, "run_times": {"this_property": ["Our DFT code, r²SCAN single point with density of states (16 atoms, 7×7×7 k-mesh, 12×12×12 k-mesh for the density of states): 44 s on 16 vCPUs (AMD EPYC)."]}}